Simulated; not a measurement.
{"formula": "Mn3Se4", "space_group": "P-1", "property": "surface energy and work function", "of": {"face": "(0 0 1)", "termination": "Mn, with Se at 1.19 Å beneath it as cut"}, "method": {"name": "r²SCAN on a slab", "program": "dft"}, "notes": ["The slab is bare and stoichiometric. A learned potential (PET-OMat) chose its cut and starting positions, from which r²SCAN relaxed it.", "The remaining notes are on the crystal's structure and ground state.", "r²SCAN can give a metal moments that are too large, or that the real one lacks, and can choose the wrong order.", "r²SCAN's large moments on Mn made several metals' volumes over 5% too large in our tests."], "caution": "Some of these results are doubtful; see the notes after them.", "structure": {"cell": {"a": 3.88, "b": 6.433, "c": 6.755, "alpha": 64.99, "beta": 76.11, "gamma": 84.29}, "sites": [["Mn", "1a", 0, 0, 0], ["Mn", "2i", 0.3147, 0.2932, 0.4634], ["Se", "2i", 0.1086, 0.4485, 0.7535], ["Se", "2i", 0.3885, 0.0325, 0.2634]], "relaxed_in": "r²SCAN", "starting_structure": "a calculated one from the Open Quantum Materials Database", "slab": {"atoms": 28, "thickness_A": 11.9, "surface_cell": {"a": 6.43, "b": 7.76, "gamma": 84.3}}}, "values": {"surface_energy_J_per_m2": null, "work_function_eV": null}, "ground_state": {"method": "r²SCAN", "program": "dft", "energy_above_hull_meV_per_atom": 24, "magnetic_order": "antiferromagnetic", "kind_of_order_is_decided_in_this_method": false}, "notes_on_the_results": {"notes": ["More than 3.5 Å below the face, neighbouring atoms move 0.7 Å against each other as the slab relaxes, so it may no longer be a piece of this crystal. So its figures are unreliable, and none is given as a value.", "The cut breaks 16.1 Mn–Se (2.49 to 2.53 Å) bonds per nm², besides 8.1 Mn–Se (3.27 Å) contacts, for the two new faces together.", "The remaining notes are on the crystal's structure and ground state.", "The crystal's relaxation began in space group C2/m with 7 atoms in the primitive cell, and didn't keep that symmetry.", "The magnetic order is undecided, since the lowest states are too close to rank with confidence.", "Against the structure on which the magnetic orders were first compared, the lowest one's relaxation strains the crystal by up to 9.0% and shifts atoms by up to 0.18 Å.", "The ground state's bands, in r²SCAN, touch or overlap only slightly, and that functional can close a real gap."], "on_the_method": {"known_error": "None applies, since it gives no value."}}, "run_times": {"this_property": ["The learned potential PET-OMat, first guess at the structure, which DFT may not use (14 atoms): 7 s on 4 vCPUs (AMD EPYC).", "The learned potential PET-OMat, screening and relaxations of candidate slabs, 3 runs (at most 96 atoms): from 51 s (1 face) to 3.6 min (15 faces) on 16 vCPUs (AMD EPYC), summing to 5.5 min.", "r²SCAN relaxation in a fixed cell, 3 runs (spin-polarised, cell with vacuum): from 40 s (28 atoms, 25 k-points, 7 steps) to 7.1 min (42 atoms, 18 k-points, 13 steps) on 16 vCPUs, summing to 8.9 min.", "r²SCAN single point, 6 runs (spin-polarised): from 53 s (28 atoms, 56 k-points, cell with vacuum) to 4.8 min (42 atoms, 45 k-points, cell with vacuum) on 16 vCPUs, summing to 17 min.", "Together these used 8.3 vCPU-hours.", "These runs were for 3 cuts of its faces together."]}}